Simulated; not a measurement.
{"formula": "BaTiSe3", "space_group": "P6_3/mmc", "property": "Seebeck coefficient against doping and temperature", "of": {"carriers": "electrons"}, "method": {"name": "Boltzmann equation at a constant relaxation time, on HSE06's bands with spin–orbit coupling, as our own script fitted them to its levels and r²SCAN's", "program": "The DFT code and BoltzTraP2 26.3.1", "known_error": "In our tests on five undoped semimetals at 300 K, it had the wrong sign in two, and missed the measured coefficients by 8 to 79 μV/K, while it gave another, Fe₂VAl, a false gap of about 1 eV. In later tests with the DFT code on ScAs and WSi₂, whose bands overlap by over 1 eV, it had the right signs, and missed their small coefficients by up to 7 μV/K. Our only test on a doped crystal whose bands overlap by over 0.1 eV in r²SCAN was Cu₃SbSe₄, which is really a semiconductor, and there it missed measured coefficients by up to 370 μV/K."}, "notes": ["BoltzTraP2 interpolated the bands from 241 k-points that symmetry leaves distinct, and misses further points near the edges by about 2 meV.", "Each mass is that of one parabolic band with as many electrons and the same conductivity or Seebeck coefficient. Those are of the electrons alone, and count the undoped crystal's own among them.", "The values without an axis are for grains of all orientations side by side.", "While one sign of carrier conducts, the coefficient depends on how the relaxation time changes with energy, and not on its length. The second set of values has scattering in proportion to the density of states, which in doped crystals missed measurements by more, nearly always falling short, and sometimes had the wrong sign. Among undoped semimetals it had the measured sign in CoSi, NbP, NbAs, TaAs and ScAs, but on r²SCAN's bands not in Fe₂VAl.", "Doping only moves the Fermi level in the static crystal's bands, which is crude at 10²¹ per cm³. Phonon drag and polarons are left out, and whether the crystal can be so doped or so heated isn't calculated."], "caution": "Some of these results are doubtful; see the notes after them.", "values": {"net_doping_per_cm3": [1e+18, 1e+19, 1e+20, 1e+21], "seebeck_coefficient_microvolt_per_K": {"300 K": [-60, -81, -141, -25], "600 K": [-34, -42, -95, -49], "900 K": [-11, -15, -47, -64]}, "seebeck_coefficient_with_scattering_by_density_of_states_microvolt_per_K": {"300 K": [-6, -21, -95, -23], "600 K": [-24, -29, -69, -50], "900 K": [-46, -48, -65, -67]}, "seebeck_coefficient_by_axis_microvolt_per_K": {"a": {"300 K": [92, 74, -67, -3], "600 K": [122, 118, 66, -21], "900 K": [143, 142, 122, -22]}, "c": {"300 K": [-203, -205, -166, -29], "600 K": [-168, -171, -173, -53], "900 K": [-128, -130, -140, -71]}}, "conductivity_over_relaxation_time_1e18_per_ohm_m_s": {"300 K": [3.5, 3.6, 7.2, 50], "600 K": [9.6, 9.7, 11, 47], "900 K": [17, 17, 18, 45]}, "conductivity_over_relaxation_time_by_axis_1e18_per_ohm_m_s": {"a": {"300 K": [2.5, 2.4, 2.8, 9.8], "600 K": [6.7, 6.5, 5.6, 9.3], "900 K": [11, 11, 9.5, 9.3]}, "c": {"300 K": [5.3, 6.0, 16, 130], "600 K": [16, 16, 23, 120], "900 K": [29, 29, 35, 120]}}, "undoped_seebeck_coefficient_microvolt_per_K": {"300 K": -58, "600 K": -34, "900 K": -11}, "undoped_seebeck_coefficient_with_scattering_by_density_of_states_microvolt_per_K": {"300 K": -4, "600 K": -24, "900 K": -46}, "undoped_seebeck_coefficient_by_axis_microvolt_per_K": {"a": {"300 K": 93, "600 K": 122, "900 K": 143}, "c": {"300 K": -202, "600 K": -168, "900 K": -128}}, "undoped_conductivity_over_relaxation_time_1e18_per_ohm_m_s": {"300 K": 3.4, "600 K": 9.6, "900 K": 17}, "undoped_conductivity_over_relaxation_time_by_axis_1e18_per_ohm_m_s": {"a": {"300 K": 2.5, "600 K": 6.7, "900 K": 11}, "c": {"300 K": 5.3, "600 K": 15, "900 K": 29}}, "undoped_carriers_of_each_sign_per_cm3": {"300 K": 3.1e+19, "600 K": 9.1e+19, "900 K": 1.8e+20}, "fermi_level_above_the_conduction_band_bottom_eV": {"300 K": [-0.01, -0.01, 0.03, 0.23], "600 K": [-0.02, -0.01, 0.02, 0.23], "900 K": [-0.01, -0.01, 0.01, 0.23]}, "conductivity_mass_in_electron_masses": {"300 K": [0.43, 0.43, 0.44, 0.57], "600 K": [0.47, 0.47, 0.48, 0.6], "900 K": [0.52, 0.52, 0.53, 0.64]}, "seebeck_mass_in_electron_masses": {"300 K": [1.6, 1.6, 1.6, 0.84], "600 K": [1.4, 1.4, 1.3, 0.84], "900 K": [1.1, 1.1, 1.1, 0.8]}, "highest_power_factor_over_relaxation_time_1e10_W_per_m_K2_s": {"300 K": 17, "600 K": 25, "900 K": 24}, "doping_at_that_power_factor_per_cm3": {"300 K": 2e+20, "600 K": 4e+20, "900 K": 6e+20}, "seebeck_coefficient_at_that_power_factor_microvolt_per_K": {"300 K": -119, "600 K": -105, "900 K": -87}, "overlap_of_these_bands_eV": 0.01}, "structure": {"cell": {"a": 7.028, "c": 6.008}, "sites": [["Ba", "2c", "1/3", "2/3", 0.25], ["Ti", "2a", 0, 0, 0], ["Se", "6h", 0.8306, 0.6612, 0.25]], "relaxed_in": "r²SCAN+rVV10", "starting_structure": "a calculated one from the Materials Project"}, "ground_state": {"method": "r²SCAN+rVV10", "program": "dft", "energy_above_hull_meV_per_atom": 5, "magnetic_order": "none"}, "notes_on_the_results": {"notes": ["The bands are r²SCAN's, corrected by a fit to HSE06's own levels at 48 k-points. Near the edges the fit misses a point that is left out of it by about 13 meV, on average.", "The bands have next to no gap or overlap, against an overlap of 0.22 eV in r²SCAN with spin–orbit coupling. A narrow gap or an overlap can change much with the method, and these results with it.", "Within 0.3 eV of their bottom, the conduction bands have minima at a point near k = (0.18, 0, 0) (one valley). Here k is in the reciprocal axes of the conventional cell. Valleys with a barrier of under 15 meV between them count as one.", "If the real crystal has a gap, even HSE06 may leave it too narrow or closed, since the structure was relaxed without one, which can move the bonds that set it.", "The undoped crystal's own electrons and holes change the coefficient by 10 μV/K or more up to 10²⁰ per cm³ at 300 K, up to 10²⁰ at 600 K and up to 10²⁰ at 900 K, and the second set's often at heavier doping and lower temperature too. Those values hang on the overlap, and on giving electrons and holes the same relaxation time.", "The undoped values hang on the overlap, and the coefficient above all on the assumption that electrons and holes have the same relaxation time.", "The highest power factor is sought among the dopings of 10¹⁷ to 10²¹ per cm³ that give the coefficient the carriers' own sign, and leave the Fermi level within 0.5 eV of the overlap. At 900 K its coefficient is under 100 μV/K in size, so the carriers' own conduction of heat would leave a poor thermoelectric."]}, "run_times": {"this_property": ["r²SCAN single point, 2 runs (10 atoms): 12 s (4×4×4 k-mesh) and 24 s (392 k-points) on 4 vCPUs (AMD EPYC).", "r²SCAN single point with band energies, 2 runs (10 atoms, 252 k-points): 17 s (bands at 102 k-points) and 21 s (bands at 265 k-points) on 16 vCPUs (AMD EPYC).", "r²SCAN single point with band energies, 2 runs (10 atoms, 252 k-points): 23 s (bands at 21 k-points) and 24 s (bands at 29 k-points) on 4 vCPUs (AMD EPYC).", "r²SCAN+SOC single point with band energies, 12 runs (10 atoms, 252 k-points): from 15 s (bands at 4 k-points) to 59 s (bands at 79 k-points) on 16 vCPUs, summing to 7.0 min.", "Gaussian-process model of a hybrid's correction to the bands, 4 runs: 1 to 2 s each on 4 vCPUs (Intel Xeon), summing to 6 s.", "HSE06+SOC single point with band energies, 4 runs (10 atoms, 3×3×3 k-mesh, light settings): from 7.2 min (bands at 9 k-points) to 10 min (bands at 12 k-points) on 32 vCPUs (AMD EPYC), summing to 34 min.", "BoltzTraP2, band interpolation and Boltzmann transport (10 atoms, 7 bands, 241 irreducible k-points): 8 s on 4 vCPUs (Intel Xeon).", "BoltzTraP2, band interpolation and search for valleys (10 atoms, 7 bands, 241 irreducible k-points): 7 s on 4 vCPUs (Intel Xeon).", "Together these used 20 vCPU-hours."]}}